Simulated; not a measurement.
{"formula": "VRhAs", "space_group": "Pnma", "property": "vacancy", "of": {"defect": "V vacancy", "charge": 0}, "method": {"name": "r²SCAN supercell, relaxed in a fixed cell", "program": "dft", "known_error": "In 25 pure metals the vacancy's energy was 0.3 eV from the measured one on average and up to 1.1 eV off, and five vacancies other than O's in compounds with a gap were 0.2 to 1.1 eV too low; no alloy or metallic compound was checked, and of magnetic compounds only two oxides, whose O vacancies were 0.3 and 0.9 eV too high."}, "notes": ["It is in an antiferromagnetic supercell of 72 atoms that repeats every 10.3 Å.", "In the compound the chemical potential of V is at most its element's, and wherever it is lower, the vacancy costs less by as much.", "This functional tends to spread holes that may really be localised, with a distortion and a deep level, and no starting structure was made to localise a single one.", "Only the neutral defect was calculated, though in a crystal with a gap a charged one may cost less.", "The remaining notes are on the crystal's structure and ground state.", "r²SCAN can choose the wrong magnetic order, or give one to a crystal that really has none."], "caution": "Some of these results are doubtful; see the notes after them.", "structure": {"cell": {"a": 6.254, "b": 3.879, "c": 7.267}, "sites": [["V", "4c", 0.0299, 0.25, 0.1787], ["Rh", "4c", 0.1461, 0.25, 0.5633], ["As", "4c", 0.2538, 0.25, 0.8781]], "relaxed_in": "r²SCAN", "starting_structure": "a calculated one from the Materials Project"}, "values": {"formation_energy_with_its_atom_put_in_its_element_eV": 1.2, "the_same_with_no_atom_moved_eV": 1.44, "element_as": "bcc V (space group Im-3m)", "change_of_net_moment_muB": null}, "ground_state": {"method": "r²SCAN", "program": "dft", "energy_above_hull_meV_per_atom": 0, "magnetic_order": "antiferromagnetic"}, "notes_on_the_results": {"notes": ["Relaxing moves the nearest atoms: 5 As by 0.07 Å inwards on average; 6 Rh by 0.04 Å outwards on average.", "It has a net moment of 2.52 μB. This cell's electrons don't divide between the spins in whole numbers, as a lone defect's would, so its moment is unsure. The crystal's gap in r²SCAN is 0.12 eV, and the vacancy leaves 2.0 holes in the valence band or near it. Electrons or holes crowd the band of so small a cell, and an estimate of that, 0.23 eV, has been taken off the energy. Even so, the vacancy's energy can lie 0.5 eV from a lone one's.", "A learned potential (PET-OMat) gave DFT its first guess, and found no other low minimum by pushing the atoms around this vacancy. Nine further starting structures for DFT had a new bond or two between the vacancy's anions, or one anion moved into the empty site. Those gave no clearly lower form.", "The remaining notes are on the crystal's structure and ground state.", "Calculated moments can open a gap as narrow as this crystal's in one that is really a metal, as r²SCAN's do in TaSe₂, though a real gap may also be wider."]}, "run_times": {"this_property": ["The learned potential PET-OMat, relaxations of a supercell with a vacancy (71 atoms, 1 defect position): 31 s on 16 vCPUs (AMD EPYC).", "r²SCAN relaxation in a fixed cell, 11 runs (12 k-points, spin-polarised): from 1.9 min (72 atoms, 4 steps) to 6.0 min (71 atoms, 15 steps) on 16 vCPUs (AMD EPYC), summing to 40 min.", "r²SCAN single point, 13 runs (spin-polarised): from 39 s (12 atoms, 270 k-points) to 5.0 min (71 atoms, 45 k-points) on 16 vCPUs (AMD EPYC), summing to 24 min.", "r²SCAN single point (12 atoms, 72 k-points, spin-polarised): 23 s on 4 vCPUs (AMD EPYC).", "Together these used 17 vCPU-hours.", "Its runs, timed or not, include those on the perfect crystal, but not any shared ones behind its element's energy."]}}